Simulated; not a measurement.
{"formula": "Rh2S3", "space_group": "Pbcn", "property": "relaxed structure and ground state", "method": {"name": "OFR2", "program": "VASP 6.6.1", "in_general": "The crystal is relaxed with density functional theory in VASP, a plane-wave PAW code, using OFR2, a meta-GGA functional that takes the density's Laplacian in place of the orbitals' kinetic energy, with spin. DFT starts from a learned potential's guess (PET-MAD or PET-OMat) where that lies near the starting structure, and from the starting structure too where the guess goes far. A few collinear magnetic orders are tried wherever a moment survives, and the relaxation keeps the starting symmetry unless such an order lowers it. All this is at 0 K, for perfectly ordered crystals, without zero-point energy, spin–orbit coupling, a Hubbard U or long-range dispersion forces. VASP gives the energies, forces and stresses, and our own optimiser moves the atoms and the cell, with the stress corrected for the finite cutoff. In our tests 14 of 17 magnets with up to four atoms gave a result, for 4 to 38 core-hours each, and most larger ones hadn't after three hours on 16 CPUs. Its stress missed its energy's slope by enough to move the volumes of elemental H, Mn and Fe by 4 to 5%, and its forces on Zr were noisy by up to 0.08 eV/Å. Two elements that it doesn't take here converged in it to energies that seem too low by over 0.1 eV per atom, and a compound could do the same.", "caveats": ["In our tests this functional took one or more elements, which it isn't run on, to energies that seem too low by over 0.1 eV per atom. A compound could do the same."]}, "values": {"volume_Å3_per_atom": 15.57, "density_g_per_cm3": 6.44, "formation_energy_eV_per_atom": -0.591, "band_gap_eV": 0.35, "least_direct_gap_eV": 0.35, "magnetic_order": "none"}, "structure": {"cell": {"a": 8.475, "b": 5.987, "c": 6.138}, "sites": [["Rh", "8d", 0.1069, 0.2487, 0.0326], ["S", "4c", 0, 0.5475, 0.25], ["S", "8d", 0.1516, 0.1093, 0.3934]], "relaxed_in": "OFR2", "starting_structure": "a measured one from the Crystallography Open Database", "before_relaxation": {"space_group": "Pbcn", "cell": {"a": 8.462, "b": 5.985, "c": 6.138}, "sites": [["Rh", "8d", 0.1065, 0.2483, 0.0338], ["S", "4c", 0, 0.5475, 0.25], ["S", "8d", 0.1518, 0.1094, 0.393]]}}, "measured": ["Measured at an unlisted temperature: a = 8.462 Å, b = 5.985 Å and c = 6.138 Å (Parthé et al., Acta Crystallographica, 1967; COD 9007492). The relaxed volume is 0.2% larger. In the measured cell, the relaxed fractional coordinates put every atom within 0.01 Å of its measured place."], "notes_on_the_results": {"notes": ["Relaxed Rh₂S₃: space group Pbcn, 20 atoms in the primitive cell, 15.57 Å³ per atom, 6.44 g/cm³", "Neighbours: Rh has 6 S at 2.31 to 2.41 Å [RhS₆ octahedron, angles 79 to 109°]. S1 has 4 Rh (2 at 2.31 and 2 at 2.41 Å). S2 has 4 Rh at 2.34 to 2.40 Å. The shortest Rh–Rh distance is 3.23 Å.", "Formation energy: −0.591 eV per atom, from fcc Rh (space group Fm-3m) and orthorhombic S₈ (space group Fddd).", "Magnetism: no moments survive from a start with parallel spins.", "Band gap (OFR2): 0.35 eV, direct, at Γ. The conduction bands are as low at a point near k = (0, 0.14, 0), to within 0.01 eV. Here k is in the reciprocal axes of the conventional cell."]}, "run_times": {"this_calculation": ["VASP, OFR2 single point (20 atoms, 3×3×3 k-mesh, spin-polarised, light settings): 6.8 min on 4 vCPUs (AMD EPYC).", "VASP, OFR2 single point, 2 runs (20 atoms): 3.4 min (64 k-points) and 3.6 min (72 k-points) on 16 vCPUs (AMD EPYC).", "The learned potential PET-OMat, finite-difference Hessian to precondition DFT's relaxation (20 atoms): 10 s on 4 vCPUs (Intel Xeon).", "VASP, OFR2 relaxation (20 atoms, 36 k-points, 5 steps): 8.4 min on 16 vCPUs (AMD EPYC).", "VASP, OFR2 single point with band energies (20 atoms, 72 k-points, bands at 118 k-points): 12 min on 16 vCPUs (AMD EPYC).", "Together these used 7.9 vCPU-hours."]}}